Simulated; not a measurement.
{"what": "Modifying a surface, as before an etch: added HCl, on bare monoclinic WO₃(001)", "coverage": "6 HCl molecules in the cell, which is 5.5 per nm², or 3 for each (1×1) cell of the unreconstructed face", "series": "The coverage changes, through 1, 2, 3, 4 and 6 in the cell.", "method": "Plane-wave PAW DFT in our DFT code, with a smooth cutoff centred on 570 eV, a Γ-centred 2×2 mesh, a dipole correction, and Gaussian smearing of 0.02 eV, extrapolated to zero. Slabs and gases were relaxed in r²SCAN+rVV10. RPBE, rev-vdW-DF2 and HSE06 are single points on the r²SCAN+rVV10 structures and lattice, and of those only rev-vdW-DF2 has dispersion. The cell keeps the untreated lattice, so a modified layer can be strained. Energies have no zero-point, thermal or spin–orbit terms, and none is a barrier. Each slab's energy had a search for lower electronic states, spin-polarised ones included (a lighter one in HSE06). Each gas is the lowest of a few shapes, in each functional's own lowest spin, which needn't be the measured ground state.", "starting_surface": "W₃₂O₉₆, over 108.5 Å². The slab was cut from the bulk crystal, with 4 layers of octahedra, of which the lowest 2 are held. Half of the outer W keep their upright O. Its back is bare and relaxed. The crystal's relaxed lattice is up to 2.5% from the measured one (Acta Cryst. B 25, 1420), and the slab's W planes lie 3 to 4% further apart than in that relaxed crystal.", "search": "Basin hopping with short anneals, on the learned potentials PET-MAD-XS and PET-MAD-S (1.6), which have no spin, tried 11,099 structures, with the added atoms on the surface, in its bonds and beneath it. The lowest structures with other added elements were also tried here, first on a learned potential. The structure shown was missed by this coverage's own search, and made from the lowest with another element in the added one's place. The surface's own atoms could move, but none was added or lost. A structure didn't count if a molecule had come off (but for a hydride that hydrogen bonds hold), if two like added atoms had bonded, if one lay among the held atoms, or if it stood over 6 Å above the starting top. DFT calculated 17 of them and relaxed 15, with PET-MAD-S choosing the optimiser's steps. The lowest in this cell needn't be the real surface's form, nor one that it can reach.", "known_errors": "This surface's values haven't been checked against measurements. On elemental metals, r²SCAN+rVV10 overbound 14 measured adatoms by a mean 12% of their bonds (0.41 eV), and RPBE erred by 5%. Against nine measured enthalpies of reactions among main-group gases, the bare electronic energies were off by a mean 2% (0.16 eV) in r²SCAN+rVV10, 8% in RPBE, 5% in rev-vdW-DF2 and 2% in HSE06. Against four of tungsten's fluorides, which also lack spin–orbit coupling, r²SCAN+rVV10 overbound by a mean 7% (0.9 eV). Removal energies haven't been checked against measurements, and aren't etch rates. They can jump by several eV between coverages, with how well the hole heals. Of about 1,600 whose remaining atoms another calculation also reached, a fifth were over 10% lower with the rest in its lowest known form. RPBE's removal energies can be far below the others'. In one test each on Si, TiN and HfO₂, relaxing the slabs in RPBE at its own volume raised them by 1, 5 and 19% (up to 0.65 eV), which closed under a fifth of that difference. A second search, twice as hard and from another seed, ended over 0.05 eV a cell above or below the first in 3 of 78 plain overlayers, and in 33 of 76 rebuilt layers. Those 33 differed by a median 3% of the mean reaction energy (0.04 eV), and four by over 10%. On the same structures and one k-point, VASP differed from our DFT code by a mean 0.7% in both 173 reaction energies (0.01 eV) and 100 removal energies (0.03 eV).", "lowest_structure_in_r²SCAN+rVV10": "The added atoms lie on the surface, and break none of its back bonds. Still whole: 0 of the 6 HCl. Formed, and still on the surface: 2 H₃O⁺.", "reaction_energies_eV (negative is downhill)": [{"reaction": "HCl(g) → HCl(surface, split or whole)", "mean_from_the_starting_surface": {"r²SCAN+rVV10": -0.85, "RPBE": -0.03, "rev-vdW-DF2": -0.72, "HSE06": -0.46}, "methods_on_its_sign": "too near zero to tell", "mean_from_4_to_6_in_the_cell": {"r²SCAN+rVV10": -0.69, "RPBE": -0.32, "rev-vdW-DF2": -0.66, "HSE06": -0.53}}], "taking_off_an_atom": {"about": "The energy to take one atom of the surface into the gas, alone or with ligands from within 5 Å. PET-MAD-S ranked up to 12 unlike atoms that have enough within that reach, mostly with only their own and the nearest others, and DFT relaxed what the easiest of those left behind. That had no further search, so each value is an upper bound on its reaction's energy in this cell. A lone atom was taken from a modified site. Bonds and moves are net changes, since a like atom can drop into the hole. Only these products were tried.", "from_this_surface": [{"leaves_as": "WO₂Cl₂(g)", "its_unpaired_electrons_in_r²SCAN+rVV10": 0, "energy_eV": {"r²SCAN+rVV10": 4.21, "RPBE": 0.78, "rev-vdW-DF2": 3.57, "HSE06": 2.67}, "methods_on_the_sign": "they agree", "bonds_cut": {"W–O": 5, "W–Cl": 1}, "its_ligands": "It had 3 of its 4 ligands, and took 1 from other atoms.", "atoms_tried": 4, "largest_move_of_the_rest_Å": 3.03}, {"leaves_as": "H₂O(g)", "its_unpaired_electrons_in_r²SCAN+rVV10": 0, "energy_eV": {"r²SCAN+rVV10": 0.93, "RPBE": 0.61, "rev-vdW-DF2": 0.86, "HSE06": 0.81}, "methods_on_the_sign": "they agree", "bonds_cut": {"O–H": 1}, "net_bonds_gained_by_the_rest": {"O–H": 1}, "its_ligands": "It had 2 of its 2 ligands already.", "atoms_tried": 6, "largest_move_of_the_rest_Å": 1.32}]}, "the_modified_layer": {"about": "All in r²SCAN+rVV10, as means over each group. For the surface's own atoms, two numbers are the values before and after the modification. Bonds are judged by distance. A back bond joins two of the starting surface's atoms, other than H and terminal groups, and counts as broken once it's 25% longer or another atom has gone into it. ICOHP (more negative for a stronger covalent bond, and not a bond energy) and the bond order ICOBI come from our DFT code's own, still provisional projection, and compare only between bonds of the same elements. Bader's charges are left out where their basins are in doubt. Löwdin's depend on the projection, and show only trends.", "added_atoms": [{"atoms": "6 Cl, bonded to 1 W", "height_over_those_Å": 2.4, "Bader_charge_e": -0.56, "Löwdin_charge_e": -0.33, "Cl–W": {"length_Å": 2.422, "range_Å": [2.25, 2.51], "ICOHP_eV": -3.99, "ICOBI": 0.64}}, {"atoms": "6 H, bonded to 1 O", "height_over_those_Å": -0.4, "Bader_charge_e": 0.65, "Löwdin_charge_e": 0.4, "H–O": {"length_Å": 1.018, "ICOHP_eV": -8.09, "ICOBI": 0.64}}], "lowest_and_highest_added_atom_over_the_starting_top_Å": [0.1, 0.92], "mean_distance_to_the_nearest_like_added_atom_Å": {"H": 1.6, "Cl": 3.47}, "the_surface's_atoms": [{"atoms": "2 O, bonded to 3 H of the added atoms", "rise_Å": 1.27, "Bader_charge_e": [-0.8, -1.2], "change_of_Löwdin_charge_e": -0.12}, {"atoms": "6 W, bonded to 1 Cl of the added atoms", "rise_Å": -0.09, "Bader_charge_e": [3.12, 3.1], "change_of_Löwdin_charge_e": -0.1, "back_bonds_an_atom": {"before": 5.0, "kept": 5.0}, "kept_back_bonds": {"to": "O", "length_Å": [1.903, 1.893], "ICOHP_eV": [-7.01, -7.1], "ICOBI": [0.899, 0.911]}}], "broken_back_bonds_in_the_cell": 0, "held_by_hydrogen_bonds_alone": {"H₃O⁺": 2}}, "levels_eV": {"about": "The edges are the highest filled and lowest empty levels on the mesh, from the vacuum over the top face. The whole slab's are often states of its untreated back, so the upper half's take only levels with a third or more of their weight above about the starting slab's middle, and can jump by 1 eV or more as a level crosses that share. They are a thin slab's, which may be surface states, and aren't the bulk's ionisation energy or electron affinity.", "edges": {"r²SCAN+rVV10": {"before": {"whole_slab": [-8.25, -6.91], "upper_half": [-8.25, -6.83]}, "after": {"whole_slab": [-7.77, -6.84], "upper_half": [-7.78, -6.12]}}, "HSE06": {"before": {"whole_slab": [-9.0, -6.79], "upper_half": [-9.0, -6.71]}, "after": {"whole_slab": [-8.39, -6.72], "upper_half": [-8.39, -5.98]}}}, "rise_of_the_vacuum_level_over_the_held_atoms'_potential": {"r²SCAN+rVV10": -0.09, "RPBE": -0.08, "rev-vdW-DF2": -0.15, "HSE06": -0.08}}, "other_structures": {"others_that_r²SCAN+rVV10_relaxed_to_within_0.01_to_0.2_eV_a_cell": 6, "some_with_other_sites_or_bonds (which needn't be the next lowest)": [{"r²SCAN+rVV10_energy_above_this_one_eV_a_cell": 2.15, "added_atoms": "6 Cl bonded to 1 W; 6 H bonded to 1 O. Broken bonds of the surface's own: 1."}]}, "structure": {"about": "Relaxed in r²SCAN+rVV10, in Cartesian Å, and without its 100 deepest atoms.", "cell": [[10.416, 0.0, 0.0], [-0.042, 10.416, 0.0], [0.0, 0.0, 35.0]], "added": ["H 6.29 0.66 18.76", "H 1.06 5.86 18.76", "H 2.70 5.79 18.72", "H 7.93 0.58 18.72", "H 1.76 4.45 18.64", "H 6.95 9.66 18.64", "Cl 1.70 8.55 18.08", "Cl 6.93 3.34 18.08", "Cl 4.39 6.36 17.96", "Cl 9.62 1.15 17.96", "Cl 4.46 0.91 17.95", "Cl 9.65 6.12 17.95"], "others": ["O 1.86 5.37 19.11", "O 7.09 0.16 19.11", "O 6.70 8.58 17.68", "O 1.52 3.38 17.68", "W 1.70 3.35 15.96", "W 6.89 8.55 15.96", "O 2.67 5.09 15.88", "O 7.86 10.30 15.88", "O 7.94 5.12 15.87", "O 2.71 10.33 15.87", "W 6.85 3.72 15.86", "W 1.62 8.93 15.86", "O 0.06 9.79 15.83", "O 5.29 4.58 15.83", "O 8.47 7.68 15.80", "O 3.29 2.47 15.80", "O 0.16 4.57 15.53", "O 5.35 9.78 15.53", "O 5.80 7.15 15.51", "O 0.61 1.94 15.51", "O 3.18 7.74 15.50", "O 8.41 2.54 15.50", "W 4.08 6.17 15.47", "W 9.31 0.96 15.47", "O 0.67 7.23 15.46", "O 5.90 2.02 15.46", "W 9.65 6.12 15.45", "W 4.46 0.91 15.45"]}, "run_times": ["r²SCAN+rVV10 relaxation of the starting surface in our DFT code, with other functionals' single points (128 atoms): 674 s on 16 vCPUs (AMD EPYC).", "r²SCAN+rVV10 relaxations of a gas in our DFT code, with other functionals' single points, 3 runs (2 to 5 atoms): 291 to 800 s each on 8 vCPUs (AMD EPYC, Intel Xeon).", "relaxations with the treatment undone, on the learned potential PET-MAD-S (1.6): 70 s on 16 vCPUs (Intel Xeon 6975P-C).", "HSE06 single points in our DFT code, from r²SCAN+rVV10's states, 2 runs (128 to 140 atoms): 51 to 130 s each on one H100.", "basin hopping on the learned potentials PET-MAD-XS and PET-MAD-S (1.6), 2 runs (140 atoms): 3,186 to 3,303 s each on 16 vCPUs (AMD EPYC, Intel Xeon).", "r²SCAN+rVV10 relaxations of a coverage's candidates in our DFT code, with other functionals' single points, 2 runs (140 atoms): 4,260 to 9,596 s each on 16 vCPUs (Intel Xeon, Intel Xeon Platinum 8259CL).", "relaxations with a learned potential, and not DFT, 2 runs (140 atoms): 2 to 3 s each on one shared H100.", "r²SCAN+rVV10 relaxations of the surfaces that products leave behind, in our DFT code, with other functionals' single points (137 atoms): 4,251 s on 16 vCPUs (Intel Xeon 6975P-C)."]}